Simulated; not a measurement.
{"formula": "FeTh2Se5", "space_group": "C2/c", "property": "effective masses", "method": {"name": "r²SCAN without spin–orbit coupling or phonons, as the bare bands' conductivity masses, averaged over each edge's carriers at 300 K", "program": "The DFT code and BoltzTraP2 26.3.1", "known_error": "We have no test on magnets or on bands as narrow as its electrons' and holes', whose masses depend strongly on the functional, and whose real carriers often hop as small polarons."}, "notes": ["A carrier's mass is the harmonic mean over directions.", "The distance to the next band is the least at one k-point, among the states within 0.1 eV of the edge.", "The moments are held in their order, which a real crystal may have lost at 300 K. Another order, even of nearly the same energy, can halve or double a heavy mass.", "In reality an actinide's 5f bands are much changed by spin–orbit coupling and by correlation, which are left out, so the figures for any edge that is made of them are only a rough guide.", "Coordinates of k are in the reciprocal axes of the conventional cell.", "The remaining notes are on the crystal's structure and ground state.", "r²SCAN can choose the wrong magnetic order, or give one to a crystal that really has none."], "caution": "Some of these results are doubtful; see the notes after them.", "values": {"electron_mass_mₑ": 5.8, "electron_masses_by_direction_mₑ": {"along b": 5.0, "at 3° from the normal to the bc plane": 5.2, "at 3° from c": 8.1}, "electron_density_of_states_mass_mₑ": 7.5, "effective_density_of_conduction_states_at_300_K_per_cm3": 5.2e+20, "conduction_bottom_at": "near k = (0.54, 0.15, 0.27)", "distance_to_the_next_conduction_band_of_its_spin_eV": 0.02, "hole_mass_mₑ": 3.9, "hole_masses_by_direction_mₑ": {"at 23° from the normal to the ab plane": 2.7, "along [10−1]": 4.3, "along b": 6.2}, "hole_density_of_states_mass_mₑ": 6.5, "effective_density_of_valence_states_at_300_K_per_cm3": 4.1e+20, "valence_top_at": "near k = (0.77, 0.3, 0.4)", "distance_to_the_next_valence_band_of_its_spin_eV": 0.06}, "structure": {"cell": {"a": 15.696, "b": 6.742, "c": 7.523, "beta": 97.34}, "sites": [["Fe", "4c", 0.25, 0.25, 0], ["Th", "8f", 0.1067, 0.219, 0.5821], ["Se", "4e", 0, 0.0785, 0.25], ["Se", "8f", 0.0908, 0.3773, 0.9327], ["Se", "8f", 0.2206, 0.0771, 0.312]], "relaxed_in": "r²SCAN", "starting_structure": "a calculated one from the Materials Project"}, "ground_state": {"method": "r²SCAN", "program": "dft", "energy_above_hull_meV_per_atom": 28, "magnetic_order": "antiferromagnetic"}, "notes_on_the_results": {"notes": ["The valence band comes within 0.02 eV of its top at a point near k = (0.77, 0.33, 0.38) too.", "HSE06 puts the conduction bottom near k = (0.33, 0.33, 0.33), so the electrons' masses may differ from these.", "HSE06 puts the valence top at Γ, so the holes' masses may differ from these.", "The gap of these bands, 0.90 eV, is well under HSE06's, 1.92, but HSE06 can overstate the gaps of such compounds, so either may be the nearer.", "The remaining notes are on the crystal's structure and ground state.", "Without a U, the gap in r²SCAN of a compound with moments on an open d shell can be several times too narrow."]}, "run_times": {"this_property": ["r²SCAN single point with band energies, 6 runs (16 atoms, 100 k-points, spin-polarised): from 60 s (bands at 73 k-points) to 3.6 min (bands at 320 k-points) on 16 vCPUs (AMD EPYC), summing to 13 min.", "BoltzTraP2, band interpolation and Boltzmann transport (16 atoms, 8 bands, 587 irreducible k-points): 11 s on 4 vCPUs (AMD EPYC).", "Together these used 3.5 vCPU-hours."]}}